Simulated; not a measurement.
{"formula": "Sc8As3PSe4", "space_group": "R-3m", "property": "electric field gradients and quadrupole couplings", "method": {"name": "r²SCAN", "program": "dft", "known_error": "In our tests on 74 crystals, 83 quadrupole couplings of various elements lay typically 10% from the measured ones, and within 25% four times in five, though small ones can be far off."}, "notes": ["The gradients are for atoms at rest. Vzz is the tensor's principal value of largest size. A coupling is the size of eQVzz/h, for the isotope's tabulated quadrupole moment Q (Stone, IAEA, INDC(NDS)-0833, 2021). A site's number counts its element's sites in the structure's order."], "caution": "Some of these results are doubtful; see the notes after them.", "values": {"sites": {"Sc1": {"Vzz_1e21_V_per_m2": 0.21, "asymmetry": 0.0, "isotope": "45Sc", "quadrupole_coupling_size_MHz": 1.14, "highest_NQR_line_MHz": 0.244}, "Sc2": {"Vzz_1e21_V_per_m2": 0.2, "asymmetry": 0.67, "isotope": "45Sc", "quadrupole_coupling_size_MHz": 1.07, "highest_NQR_line_MHz": 0.218}, "As": {"Vzz_1e21_V_per_m2": -0.28, "asymmetry": 1.0, "isotope": "75As", "quadrupole_coupling_size_MHz": 2.12, "highest_NQR_line_MHz": 1.22}, "P": {"Vzz_1e21_V_per_m2": 0.24, "asymmetry": 0.0}, "Se1": {"Vzz_1e21_V_per_m2": 0.09, "asymmetry": 0.0}, "Se2": {"Vzz_1e21_V_per_m2": -0.88, "asymmetry": 0.46}}}, "structure": {"cell": {"a": 7.689, "c": 19.034}, "sites": [["Sc", "6c", 0, 0, 0.2451], ["Sc", "18h", 0.1634, 0.8366, 0.5771], ["As", "9d", 0.5, 0, 0.5], ["P", "3b", 0, 0, 0.5], ["Se", "3a", 0, 0, 0], ["Se", "9e", 0.5, 0, 0]], "relaxed_in": "r²SCAN", "starting_structure": "a calculated one from the Alexandria database"}, "ground_state": {"method": "r²SCAN", "program": "dft", "energy_above_hull_meV_per_atom": 9, "magnetic_order": "none"}, "notes_on_the_results": {"notes": ["At As, a coarser mesh of k-points changes the gradient by 7%.", "By Löwdin's projections, As's p orbital along the axis of Vzz holds 1.39 electrons, and the two across it 1.39 each on average. These counts move charge from anions to cations, so they compare only between sites with like neighbours, and to about 0.03 electron. In our tests an imbalance of under 0.2 electron followed the gradient poorly.", "At Sc1, Sc2, P, Se1 and Se2, a coarser mesh of k-points may change the gradient by up to a quarter, or by 0.04 × 10²¹ V/m² where it is small.", "Where the asymmetry is near 1, Vzz's sign and axis say little."]}, "run_times": {"this_property": ["r²SCAN single point with electric field gradients, 2 runs (16 atoms): 11 s (7×7×7 k-mesh) and 19 s (9×9×9 k-mesh) on 16 vCPUs (AMD EPYC).", "r²SCAN single point (16 atoms, 9×9×9 k-mesh): 32 s on 16 vCPUs (AMD EPYC).", "Together these used 17 vCPU-minutes."]}}